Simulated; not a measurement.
{"formula": "Sr2NiPd4Sn3", "space_group": "P-4m2", "property": "orbital make-up of the electronic states", "method": {"name": "r²SCAN, with Löwdin's projections of the states", "program": "our DFT code", "known_error": "In our tests on 61 crystals, our DFT code and VASP agreed within 0.05 eV on a centre and 1 point on a share nine times in ten, but another choice of orbitals often changes a share by 10 to 60% of itself, and typically moves a centre by 0.1 eV, or by 0.3 for an early metal's d and 0.7 for a metal's p."}, "notes": ["Our DFT code projects the states on free atoms' orbitals, made orthogonal by Löwdin's method, and our own script averages over energy, so counts and shares are approximate.", "A shell's centre is the mean energy of the middle 80% of its filled states, over all its element's atoms, and its marks are the means around their 10% and 90% points. Its count includes its share of the bonds, so a formally empty shell has one too.", "Energies are from the Fermi level, and states are counted down to −12 eV, or −17 for Sn 5s and Sn 5p. A shell may have gaps between its marks, so its centre is a mean and needn't be a level. Weight in a distant band can pull a mark far out, and the centre too.", "Densities of states are of both spins, and are converged to about 5%, except beside narrow peaks and in dips. Those at the Fermi level are averaged over about 0.1 eV, so beside a steep edge they take in its tail.", "The rest of the states lies in shells that aren't named, such as most elements' outer s, or in no orbital, as between the atoms. Most metals' empty p shells aren't projected on, so their neighbours' counts and shares take in part of that weight.", "The empty d shell of Sr is projected on for the shares, and not for the counts.", "The d shell of Sr is wide enough to take in part of the neighbours' states, so its weight at the Fermi level can be too high.", "These states are calculated without spin–orbit coupling, which would split Sn 5p.", "The remaining notes are on the crystal's structure and ground state.", "r²SCAN can give a metal moments that are too large, or that the real one lacks, and can choose the wrong order."], "caution": "The crystal's structure or ground state is in some doubt; see the notes after the results.", "structure": {"cell": {"a": 4.519, "c": 10.788}, "sites": [["Sr", "2g", 0, 0.5, 0.2423], ["Ni", "1a", 0, 0, 0], ["Pd", "1c", 0.5, 0.5, 0.5], ["Pd", "1d", 0, 0, 0.5], ["Pd", "2g", 0, 0.5, 0.8753], ["Sn", "1b", 0.5, 0.5, 0], ["Sn", "2g", 0, 0.5, 0.6292]], "relaxed_in": "r²SCAN", "starting_structure": "a calculated one from the Alexandria database"}, "values": {"filled_shells": {"Ni 3d": {"electrons_per_atom": 8.9, "centre_eV": -1.38, "lower_mark_eV": -3.1, "upper_mark_eV": -0.4}, "Pd 4d": {"electrons_per_atom": 9.4, "centre_eV": -3.25, "lower_mark_eV": -4.4, "upper_mark_eV": -1.9}, "Sn 5s": {"electrons_per_atom": 1.5, "centre_eV": -7.62, "lower_mark_eV": -8.8, "upper_mark_eV": -2.2}, "Sn 5p": {"electrons_per_atom": 3.0, "centre_eV": -2.76, "lower_mark_eV": -4.7, "upper_mark_eV": -0.4}}, "states_at_the_fermi_level_per_eV_per_atom": 0.54, "mean_states_per_eV_per_atom_in_ranges_from_the_fermi_level": {"−1.5 to 0 eV": 0.86, "−0.3 to 0 eV": 0.6, "0 to 0.3 eV": 0.62, "0 to 1.5 eV": 0.46}, "shares_at_the_fermi_level_percent": {"Sn 5p": 34, "Ni 3d": 21, "Pd 4d": 19, "Sr 4d": 14, "Sn 5s": 2, "the rest": 9}, "states_at_the_fermi_level_per_eV_per_atom_of_its_element": {"Sr 4d": 0.39, "Ni 3d": 1.16, "Pd 4d": 0.26, "Sn 5s": 0.045, "Sn 5p": 0.61}}, "ground_state": {"method": "r²SCAN", "program": "our DFT code", "energy_above_hull_meV_per_atom": 90, "magnetic_order": "antiferromagnetic", "kind_of_order_is_decided_in_this_method": false}, "notes_on_the_results": {"notes": ["Within 1.5 eV of the Fermi level the density of states, per eV and atom and averaged over about 0.1 eV, is highest (1.11) at −1.35 eV. It stays above half of that from −2.03 to −0.08 eV, which reaches beyond those 1.5 eV. Within 1.5 eV of the Fermi level it is lowest (0.35) at +1.45 eV.", "The remaining notes are on the crystal's structure and ground state.", "The magnetic order is undecided, since the lowest states are too close to rank with confidence.", "In its magnetic order, a distortion strains the crystal by up to 0.4% and shifts atoms by up to 0.04 Å, which is averaged out in the structure that is given."]}, "run_times": {"this_property": ["Our DFT code, r²SCAN single point with density of states, 2 runs (20 atoms, 200 k-points, 960-point k-mesh for the density of states, spin-polarised): 8.2 to 8.7 min each on 16 vCPUs (Intel Xeon).", "Of these, the runs added for the analysis of the shells (methods run: r²SCAN) used 2.3 vCPU-hours.", "Of these, the runs added for the analysis of the Fermi level (methods run: r²SCAN) used 2.2 vCPU-hours.", "A calculation may also rest on runs that weren't added for it."]}}